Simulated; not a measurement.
{"formula": "NiPtCu", "space_group": "P4/nmm", "property": "plasma frequency and Fermi velocity", "method": {"name": "r²SCAN", "program": "The DFT code and BoltzTraP2 26.3.1", "known_error": "In our tests on 28 metals, its plasma frequencies missed the measured ones by 13% in the median and were mostly too high, most of all in the magnets Fe and FeSn, at 1.7 and 2.6 times the measured."}, "notes": ["BoltzTraP2 interpolated the bands from 266 irreducible k-points. The sums over the Fermi surface are at 300 K, without spin–orbit coupling. The plasma frequency is Drude's, unscreened. All electrons are taken to have one mean free path λ, which isn't calculated. Correlations that make electrons heavier are left out.", "These are the figures of the magnetic order that is given, and can change much with that order.", "The remaining notes are on the crystal's structure and ground state.", "r²SCAN can give a metal moments that are too large, or that the real one lacks, and can choose the wrong order."], "caution": "The crystal's structure or ground state is in some doubt; see the notes after the results.", "values": {"plasma_frequency_eV": 6.24, "rms_fermi_velocity_1e5_m_per_s": 5.81, "resistivity_times_mean_free_path_1e-16_ohm_m2": 8.52, "lowest_plasma_frequency_eV": 5.79, "highest_plasma_frequency_eV": 6.46, "resistivity_times_mean_free_path_along_best_axis_1e-16_ohm_m2": 7.46, "resistivity_times_mean_free_path_along_worst_axis_1e-16_ohm_m2": 11.9, "spin_polarisation_of_current_percent": 44}, "structure": {"origin_choice": 2, "cell": {"a": 2.712, "c": 10.23}, "sites": [["Ni", "2c", 0.25, 0.25, 0.0725], ["Pt", "2c", 0.25, 0.25, 0.7548], ["Cu", "2c", 0.25, 0.25, 0.4223]], "relaxed_in": "r²SCAN", "starting_structure": "a calculated one from the Alexandria database"}, "ground_state": {"method": "r²SCAN", "program": "dft", "energy_above_hull_meV_per_atom": 44, "magnetic_order": "ferromagnetic", "kind_of_order_is_decided_in_this_method": false}, "notes_on_the_results": {"notes": ["The plasma frequency is 6.46 eV in the ab plane and 5.79 along c, with a root mean square of 6.24.", "The resistivity times λ is 7.46 × 10⁻¹⁶ Ω m² in the ab plane and 11.9 along c, with a harmonic mean of 8.52.", "The mean plasma frequency is 5.29 eV for the majority spin and 3.31 eV for the minority spin, which add in squares. In these sums the two spins have 0.18 and 0.37 states per eV and atom, with root-mean-square velocities of 8.55 and 3.77 × 10⁵ m/s. With one relaxation time, the current's spin polarisation is 44%, in favour of the majority spin.", "The remaining notes are on the crystal's structure and ground state.", "The magnetic order is undecided, since the lowest states are too close to rank with confidence."]}, "run_times": {"this_property": ["r²SCAN single point with band energies (6 atoms, 1,296 k-points, bands at 110 k-points, spin-polarised): 38 s on 4 vCPUs (AMD EPYC).", "r²SCAN single point with band energies, 2 runs (6 atoms, 1,296 k-points, spin-polarised): 17 s (bands at 320 k-points) and 18 s (bands at 266 k-points) on 16 vCPUs (AMD EPYC).", "BoltzTraP2, band interpolation and Boltzmann transport, 2 runs (6 atoms, 19 bands): 31 s (110 irreducible k-points) and 34 s (266 irreducible k-points) on 4 vCPUs (AMD EPYC).", "Together these used 16 vCPU-minutes."]}}